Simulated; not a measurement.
{"formula": "NbO2", "space_group": "C2/m", "property": "band gap", "method": {"name": "HSE06, without phonons or spin–orbit coupling, but for the values that name the coupling", "program": "dft"}, "notes": ["HSE06's band edges were sought on its k-mesh, at points where the ground state's bands lie at or near their edges, and where its own levels pointed to a narrower gap. So a place that symmetry doesn't fix is usually taken from those bands, and is only rough.", "The change that spin–orbit coupling makes to the gap is from HSE06 made self-consistent with it.", "Coordinates of k are in the reciprocal axes of the conventional cell."], "caution": "The crystal's structure or ground state is in some doubt; see the notes after the results.", "structure": {"cell": {"a": 13.191, "b": 3.87, "c": 6.842, "beta": 111.56}, "sites": [["Nb", "4i", 0.0892, 0, 0.1561], ["Nb", "4i", 0.1932, 0, 0.7659], ["O", "4i", 0.0641, 0, 0.8335], ["O", "4i", 0.1387, 0, 0.4868], ["O", "4i", 0.2654, 0, 0.1548], ["O", "4i", 0.3611, 0, 0.8276]], "relaxed_in": "r²SCAN", "starting_structure": "a calculated one from the Alexandria database"}, "values": {"band_gap_eV": 0.33, "gap_type": "indirect", "valence_top_at": "near k = (0, 0.14, 0.5)", "conduction_bottom_at": "zone-boundary point k = (1, 0, 0)", "least_direct_gap_eV": 0.66, "least_direct_gap_at": "near k = (0.77, 0, −0.42)", "band_gap_with_spin_orbit_eV": 0.34, "least_direct_gap_with_spin_orbit_eV": 0.66}, "measured": ["Measured on NbO2 (I41/a): band gap 0.88 eV."], "ground_state": {"method": "r²SCAN", "program": "dft", "energy_above_hull_meV_per_atom": 47, "band_gap_eV": 0.0, "magnetic_order": "none"}, "notes_on_the_results": {"notes": ["The remaining notes are on the crystal's structure and ground state.", "The crystal lies 47 meV per atom above another structure of this formula, one from the Materials Project in space group I4_1/a.", "The ground state's bands, in r²SCAN, touch or overlap only slightly, and that functional can close a real gap."], "on_the_method": {"known_error": "In our tests on 27 semiconductors to which it gave under 1 eV, HSE06 missed the measured gap by 0.2 eV on average."}}, "run_times": {"this_property": ["HSE06 single point with band energies, 7 runs (12 atoms): from 19 s (80 k-points, bands at 15 k-points) to 34 s (108 k-points, bands at 11 k-points) on 16 vCPUs (AMD EPYC), summing to 3.0 min.", "HSE06 single point, 2 runs (12 atoms): 48 s (80 k-points) and 62 s (108 k-points) on 16 vCPUs (AMD EPYC).", "r²SCAN+SOC single point with band energies (12 atoms, 200 k-points, with a search for the band edges over many further k-points): 16 s on 16 vCPUs (AMD EPYC).", "HSE06+SOC single point with band energies, 2 runs (12 atoms, 80 k-points): 3.0 min (bands at 2 k-points) and 3.1 min (bands at 14 k-points) on 16 vCPUs (AMD EPYC).", "Together these used 3.0 vCPU-hours."]}}